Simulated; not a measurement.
{"property": "formation energy and charge levels of a defect in a 2D semiconductor or insulator", "host": "monolayer SnSe₂ (1T)", "formula": "SnSe2", "defect": "an adatom of Pd", "symbol": "Pd_ad", "series": ["Adatoms on monolayer SnSe₂, with what is put in changing", "Monolayers with Pd as an adatom, with the host changing"], "method": "Plane-wave PAW DFT in our DFT code, on a free-standing monolayer that repeats only in its plane, with no symmetry and no vibrations. r²SCAN+rVV10 made 87 rough relaxations in a cell of 36 sites at one k-point, from different sites, remade bonds, random moves and net spins, and from the lowest neutral shapes among 120 relaxations in the learned potential PET-MAD and in another. r²SCAN+rVV10 relaxed the lowest few at each charge in the main cell of 108 sites at Γ, and HSE06, which has no dispersion here, relaxed the lowest few of those, and each charge's shape at the next. r²SCAN+rVV10 also tried HSE06's lowest. rev-vdW-DF2 relaxed only r²SCAN+rVV10's lowest, or failing that HSE06's. Each of these three functionals has its own lattice, which is held. Forces were brought under 0.025 eV/Å. The charges from −2 to +2 were tried. The screened hybrid is a single point on HSE06's structure. It is r²SCAN with a share of exact exchange that follows the sheet's calculated screening, from 10% at short range to 100% at long range. Spin–orbit coupling is only in the values that name it, which are single points with any moment along the normal. Each listed charge's lowest state in the main cell was tested by our DFT code's search for lower electronic states. A charged cell is corrected to a lone defect by our own form of the dielectric-slab correction (after Komsa and others, Phys. Rev. X 4, 031044), with r²SCAN+rVV10's static polarisabilities and the far atoms' potentials. The large cell has 192 sites.", "lab_check_and_known_error": "This kind missed its lab check for levels, sites and ionisation energies, and passed it for the type of doping. The levels were measured by tunnelling in Mo and W dichalcogenides on substrates, while these sheets are free, and are themselves uncertain by 0.1 to 0.35 eV. With spin–orbit shifts added, HSE06's one-electron levels missed 21 measured depths by 0.30 eV on average (14% of the gap, against a mark of 10%), mostly by being shallower, and ordered 87% of clearly different pairs rightly. Its charge transition levels missed 12 by 0.29 eV (15%), the screened hybrid's by 0.27 (14%), and both ordered only 55% rightly. HSE06 had the measured type of doping in 24 of 26 cases, and the site, shape or spin in 10 of 14, some of them measured on thicker crystals, and two hosts' ionisation energies missed by 3% on average. Before doubtful measurements were set aside those were 25 of 29, 10 of 15 and, for three hosts, 6%. No formation energy was checked against a measurement. In r²SCAN+rVV10, and mostly in Mo and W dichalcogenides, a cell about twice as large moved formation energies and levels by 0.02 eV on average (under 1% of the mean energy or gap), though a shallow carrier's can move by 0.2. In that functional VASP repeated 49 formation energies to 0.02 eV on average (0.7% of their mean size), and 99 levels to under 0.01 eV (0.3% of the gap). In 59 cases from across this kind, a search with three times the starts found an HSE06 state that was over 0.1 eV lower (4% of a typical gap) at 10 of 195 charges, by up to 0.85 eV, though at none in a Mo or W dichalcogenide.", "definitions": "A defect counts as named while its guests stay near their sites and no other atom leaves its own by most of a bond. Other defects of the same atoms, such as swaps, weren't searched in full. Charge transition levels are thermodynamic, between the lowest shapes and spins found at each charge, and include the weakly screened energy of charging a sheet in vacuum. Of the band gaps, only the screened hybrid's and G₀W₀'s have that energy too, so a level just beyond another method's edge (a negative depth) can be inside a free sheet's gap. The screened hybrid's depths can be a few tenths of an eV too large, as its gap is mostly wider than G₀W₀'s and lacks spin–orbit coupling. A substrate or a dielectric would narrow the gap, and make donors and acceptors shallower. A carrier spreads over the cell if its mean weight on the outer half of the atoms is over 60% of that on all. A charge that is only such a carrier isn't counted, and a method that doesn't hold a charge has no value for its levels. A defect that is positive at mid-gap acts as a donor, and one that is negative as an acceptor, while a neutral one may still be a deep trap. There two charges are given where a level lies within 0.1 eV, and a neutral defect's spread carrier counts as given up. The screening length is 2π times the in-plane polarisability. One-electron levels are Kohn–Sham eigenvalues above that method's valence band, aligned by the far atoms with no charge correction. They're among the ten bands on either side of the last filled one, less those that spread over the cell. Without spin or spin–orbit coupling each holds two electrons. HSE06's solid reservoirs have r²SCAN+rVV10's cells, which are scaled to its own minimum unless they hold layers, chains or molecules. In a limit that is rich in one of the host's elements, the monolayer sets the other's, and no further compound is considered. A method in which the monolayer is unstable against its elements has no such limits. Heights count from the bent sheet, and nearest atoms are in Å from the defect's middle, with z along the normal. Moments are Hirshfeld's. A small v is a vacancy.", "notes": ["HSE06 suits metals poorly, so its formation energies that rest on metallic Pd are less sure, though the levels don't rest on that. In HSE06, r²SCAN+rVV10 and rev-vdW-DF2 that metal has a cohesion of about 3.0, 4.4 and 4.0 eV an atom.", "Pd_ad(+2) is counted, in r²SCAN+rVV10 and the runs that start from it, with another shape. There: One Pd lies 0.15 Å beyond the sheet's outer plane of atoms, in line with a site of Sn along the normal, with 3 Se at 2.39 (×2) and 2.43 Å and 1 Sn at 2.54 Å. Of the host's atoms, these have drawn apart: Se–Sn from 2.71 to 3.31 Å and Se–Sn from 2.71 to 3.60 Å (×2). The sheet bends by 0.2 Å across the cell.", "At the charge -1, r²SCAN+rVV10 didn't hold a further electron at the defect.", "At the charge -2, r²SCAN+rVV10 didn't hold a further electron at the defect."], "host_values": {"lattice_constants_Å": {"HSE06": [3.823], "r²SCAN+rVV10": [3.815], "rev-vdW-DF2": [3.848]}, "bonds_in_HSE06_Å": {"Sn–Se": [2.7]}, "band_gap_eV": {"HSE06": 1.52, "screened hybrid": 2.36, "r²SCAN+rVV10": 1.1, "rev-vdW-DF2": 0.71, "r²SCAN+rVV10 with spin–orbit coupling": 1.08, "G₀W₀ from r²SCAN, on HSE06's structure": 2.19}, "valence_band_from_the_vacuum_eV": {"HSE06": -6.58, "screened hybrid": -7.05, "r²SCAN+rVV10": -6.34, "rev-vdW-DF2": -6.17, "r²SCAN+rVV10 with spin–orbit coupling": -6.29}, "static_screening_length_in_r²SCAN+rVV10_Å": 57.8, "carriers_trapped_by_the_perfect_sheet": {"about": "In the same cells and methods, the sheet with no defect was searched for a pair of holes or of electrons that traps itself, from joined atoms and broken bonds, and in HSE06 for a single carrier, from a few distortions. A positive depth means that they are lower trapped than in the band, and a negative one that the state is metastable. No barrier to trapping was calculated, and none of this was checked against a measurement.", "states": [{"carriers": "two holes", "structure_in_HSE06": "Of the host's atoms, these have drawn together: Se–Se from 3.82 to 2.39 Å. Of the host's atoms, these have drawn apart: Se–Sn from 2.70 to 3.85 Å (×2). The sheet bends by 0.2 Å across the cell.", "transition": "(+2/0)", "above_the_valence_band_eV": {"HSE06": -0.08, "screened hybrid": 0.24, "r²SCAN+rVV10": -0.44}}]}, "formation_energy_eV_per_formula_unit": {"HSE06": -1.22, "r²SCAN+rVV10": -1.11, "rev-vdW-DF2": -0.81}}, "formation_energy_when_neutral_eV": {"caution": "Some of these results are doubtful; see the notes after them.", "from fcc Pd": {"HSE06": 0.0, "r²SCAN+rVV10": 0.49, "rev-vdW-DF2": 0.27, "r²SCAN+rVV10 in the large cell": 0.48}, "notes_on_the_results": {"caution": ["At the charge 0 the adatom has sunk in and pushed the atom under it towards the other face, nearly as a split interstitial, so this isn't a plain adatom's value."]}}, "energy_released_as_the_free_neutral_atom_joins_the_sheet_eV": {"HSE06": 2.95, "r²SCAN+rVV10": 3.93, "rev-vdW-DF2": 3.76, "r²SCAN+rVV10 in the large cell": 3.94}, "charge_with_the_Fermi_level_at_mid_gap": {"HSE06": "0", "screened hybrid": "0", "r²SCAN+rVV10": "0", "rev-vdW-DF2": "0"}, "charges_stable_within_the_gap": {"HSE06": [1, 0], "screened hybrid": [1, 0]}, "charge_transition_levels": [{"transition": "(+2/+1)", "caution": "Some of these results are doubtful; see the notes after them.", "from_the_vacuum_eV": {"HSE06": -6.98, "screened hybrid": -7.07, "r²SCAN+rVV10": -6.86, "rev-vdW-DF2": -6.73, "r²SCAN+rVV10 with spin–orbit coupling": -6.85, "r²SCAN+rVV10 in the large cell": -6.88}, "above_the_valence_band_eV": {"HSE06": -0.4, "screened hybrid": -0.02, "r²SCAN+rVV10": -0.52, "rev-vdW-DF2": -0.56, "r²SCAN+rVV10 with spin–orbit coupling": -0.55, "r²SCAN+rVV10 in the large cell": -0.54}, "below_the_conduction_band_eV": {"HSE06": 1.92, "screened hybrid": 2.38, "r²SCAN+rVV10": 1.63, "rev-vdW-DF2": 1.27, "r²SCAN+rVV10 with spin–orbit coupling": 1.63, "r²SCAN+rVV10 in the large cell": 1.65}, "notes_on_the_results": {"caution": ["The defect overlaps its images, so this value depends on the cell's size. In r²SCAN+rVV10 it moves by -0.13 eV from Γ to the zone's boundary. At the charges +2 and +1 the adatom has sunk in and pushed the atom under it towards the other face, nearly as a split interstitial, so this isn't a plain adatom's value. In HSE06 and the screened hybrid the perfect sheet's own level for trapped holes is deeper than this one or within 0.2 eV of it, so in this step the defect holds them little better, if at all. At the charge +2, r²SCAN+rVV10 has another shape or spin than HSE06, and rev-vdW-DF2 starts from that."]}}, {"transition": "(+1/0)", "caution": "Some of these results are doubtful; see the notes after them.", "from_the_vacuum_eV": {"HSE06": -6.12, "screened hybrid": -6.17, "r²SCAN+rVV10": -6.08, "rev-vdW-DF2": -6.1, "r²SCAN+rVV10 with spin–orbit coupling": -6.07, "r²SCAN+rVV10 in the large cell": -6.11}, "above_the_valence_band_eV": {"HSE06": 0.45, "screened hybrid": 0.88, "r²SCAN+rVV10": 0.25, "rev-vdW-DF2": 0.08, "r²SCAN+rVV10 with spin–orbit coupling": 0.22, "r²SCAN+rVV10 in the large cell": 0.23}, "below_the_conduction_band_eV": {"HSE06": 1.07, "screened hybrid": 1.48, "r²SCAN+rVV10": 0.85, "rev-vdW-DF2": 0.64, "r²SCAN+rVV10 with spin–orbit coupling": 0.86, "r²SCAN+rVV10 in the large cell": 0.88}, "notes_on_the_results": {"caution": ["At the charges +1 and 0 the adatom has sunk in and pushed the atom under it towards the other face, nearly as a split interstitial, so this isn't a plain adatom's value."]}}], "agreement_of_the_methods": "HSE06, r²SCAN+rVV10 and rev-vdW-DF2 disagree on the sign of the formation energy from the elements, and span 0.49 eV, or 100% of the largest. HSE06, screened hybrid, r²SCAN+rVV10 and rev-vdW-DF2 agree on its charge at mid-gap. From the vacuum, the 4 functionals' (+2/+1) levels span 0.34 eV, or 22% of HSE06's gap. From the vacuum, the 4 functionals' (+1/0) levels span 0.09 eV, or 6% of HSE06's gap.", "states": [{"charge": 2, "method": "HSE06", "net_spin_μB": 0, "structure": "One Pd lies 0.19 Å beyond the sheet's outer plane of atoms, in a hollow, with 3 Se at 2.38 (×2) and 2.42 Å and 1 Sn at 2.58 Å. Of the host's atoms, these have drawn apart: Se–Sn from 2.70 to 3.66 Å (×2). The sheet bends by 0.1 Å across the cell.", "Bader_charges_e": ["Pd +0.06"], "one_electron_levels_in_the_gap_eV": {"HSE06": ["0.81: empty, 61% on Se, 29% on Pd, 10% on Sn"], "r²SCAN+rVV10 with spin–orbit coupling": ["0.32 (×2): empty", "0.94 (×2): empty"]}, "charge_correction_eV": 2.23, "nearest_atoms": ["Pd 0.00 0.00 1.66", "Se 0.60 2.31 1.71", "Se -1.69 -1.67 1.72", "Se 2.09 -1.21 1.45", "Sn 0.51 -0.30 -0.86", "Se -1.61 0.92 -1.59", "Sn -1.50 3.15 0.09", "Sn -3.48 -0.28 0.09", "Se -3.34 1.92 1.62"], "next_states_found": [{"higher_by_eV": {"HSE06": 0.08}, "net_spin_μB": 2, "structure": "One Pd lies 0.27 Å beyond the sheet's outer plane of atoms, in line with a site of Sn along the normal, with 3 Se at 2.41 Å and 1 Sn at 2.54 Å. Of the host's atoms, these have drawn apart: Se–Sn from 2.70 to 3.44 Å (×3)."}]}, {"charge": 1, "method": "HSE06", "net_spin_μB": 1, "structure": "One Pd lies 0.22 Å beyond the sheet's outer plane of atoms, in line with a site of Sn along the normal, with 3 Se at 2.42 (×2) and 2.47 Å and 1 Sn at 2.52 Å. Of the host's atoms, these have drawn apart: Se–Sn from 2.70 to 3.23 Å, Se–Sn from 2.70 to 3.54 Å and Se–Sn from 2.70 to 3.56 Å.", "largest_moments_μB": ["Pd 0.40", "Se 0.20", "Se 0.08", "Se 0.08"], "Bader_charges_e": ["Pd -0.00"], "one_electron_levels_in_the_gap_eV": {"HSE06": ["0.14: up, filled, 79% on Se, 13% on Pd, 8% on Sn", "0.11: down, filled, 82% on Se, 9% on Pd, 8% on Sn", "1.10: down, empty, 57% on Se, 32% on Pd, 11% on Sn"], "r²SCAN+rVV10 with spin–orbit coupling": ["0.14 (×2): filled", "0.18: filled", "0.57: empty"]}, "charge_correction_eV": 0.58, "nearest_atoms": ["Pd 0.00 0.00 1.72", "Se -0.33 2.40 1.69", "Se 1.92 -1.48 1.71", "Se -2.14 -1.23 1.58", "Sn -0.23 -0.13 -0.78", "Se 1.84 1.06 -1.63", "Sn 3.67 -0.16 0.10", "Sn 1.69 3.26 0.09", "Se 3.57 2.06 1.62"]}, {"charge": 0, "method": "HSE06", "net_spin_μB": 0, "structure": "One Pd lies 0.23 Å beyond the sheet's outer plane of atoms, in line with a site of Sn along the normal, with 3 Se at 2.46 Å and 1 Sn at 2.46 Å. Of the host's atoms, these have drawn apart: Se–Sn from 2.70 to 3.42 Å (×3).", "Bader_charges_e": ["Pd -0.11"], "one_electron_levels_in_the_gap_eV": {"HSE06": ["0.42 (×2): filled, 68% on Se, 23% on Pd, 9% on Sn"], "r²SCAN+rVV10 with spin–orbit coupling": ["0.42 (×4): filled"]}, "nearest_atoms": ["Pd 0.00 0.00 1.75", "Se 2.12 -1.23 1.66", "Se -0.01 2.46 1.67", "Se -2.13 -1.22 1.66", "Sn -0.01 0.00 -0.71", "Se 2.04 1.18 -1.66", "Se -0.01 -2.36 -1.66", "Se -2.05 1.18 -1.66"]}], "lowest_neutral_shapes_of_the_search": [{"method": "r²SCAN+rVV10, roughly, in the small cell", "above_the_lowest_eV": 0.0, "net_spin_μB": 0, "structure": "One Pd lies 0.20 Å beyond the sheet's outer plane of atoms, in line with a site of Sn along the normal, with 3 Se at 2.44 Å and 1 Sn at 2.47 Å. Of the host's atoms, these have drawn apart: Se–Sn from 2.71 to 3.42 Å, Se–Sn from 2.71 to 3.43 Å and Se–Sn from 2.71 to 3.48 Å."}, {"method": "r²SCAN+rVV10, roughly, in the small cell", "above_the_lowest_eV": 0.8, "net_spin_μB": 0, "structure": "One Pd lies 1.34 Å beyond the sheet's outer plane of atoms, in line with a site of Se on the sheet's far side along the normal, with 3 Se at 2.47 (×2) and 2.50 Å."}], "run_times": ["r²SCAN+rVV10 single point in our DFT code (36 atoms): 18 s on 4 vCPUs (AMD EPYC).", "r²SCAN+rVV10 rough relaxations of the search, up to eight in turn, in our DFT code, 16 runs (37 atoms): 89 to 795 s each on 4 vCPUs (AMD EPYC 9755).", "relaxations with a learned potential, and not DFT (37 atoms): 3 s on one shared H100.", "relaxations with the learned potential PET-MAD, and not DFT (37 atoms): 95 s on 16 vCPUs (AMD EPYC).", "r²SCAN+rVV10 single point in our DFT code, 5 runs (108 to 109 atoms): 45 to 180 s each on 16 vCPUs (AMD EPYC, AMD EPYC 9755, Intel Xeon 6975P-C).", "r²SCAN+rVV10 relaxation in our DFT code, 9 runs (109 atoms): 189 to 441 s each on 16 vCPUs (AMD EPYC 9755, Intel Xeon 6975P-C, Intel Xeon Platinum 8488C).", "HSE06 single point in our DFT code (108 atoms): 14 s on one H200.", "HSE06 relaxation in our DFT code, 11 runs (109 atoms): 15 to 62 s each on one H100.", "HSE06 search for a lower electronic state in our DFT code, 4 runs (109 atoms): 40 to 47 s each on one H100.", "r²SCAN+rVV10 search for a lower electronic state in our DFT code, 4 runs (109 atoms): 422 to 728 s each on 16 vCPUs (AMD EPYC 9755).", "screened hybrid single point in our DFT code (108 atoms): 36 s on one H200.", "screened hybrid single point with a search for a lower electronic state in our DFT code, 3 runs (109 atoms): 56 to 127 s each on one H100.", "rev-vdW-DF2 single point in our DFT code (108 atoms): 47 s on 16 vCPUs (AMD EPYC).", "rev-vdW-DF2 relaxation with a search for a lower electronic state in our DFT code, 3 runs (109 atoms): 129 to 337 s each on 16 vCPUs (AMD EPYC 9755, Intel Xeon 6975P-C).", "r²SCAN+rVV10 spin–orbit single point in our DFT code (108 atoms): 14 s on one H200.", "r²SCAN+rVV10 spin–orbit single point with a search for a lower electronic state in our DFT code, 3 runs (109 atoms): 22 to 46 s each on one H100.", "r²SCAN+rVV10 single point in our DFT code (192 atoms): 13 s on one H200.", "r²SCAN+rVV10 relaxation in our DFT code, 3 runs (193 atoms): 22 to 41 s each on one H100."]}